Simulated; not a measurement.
{"formula": "Nb3Se4", "space_group": "C2/m", "property": "orbital make-up of the electronic states", "method": {"name": "r²SCAN, with Löwdin's projections of the states", "program": "our DFT code", "known_error": "In our tests on 61 crystals, our DFT code and VASP agreed within 0.05 eV on a centre and 1 point on a share nine times in ten, but another choice of orbitals often changes a share by 10 to 60% of itself, and typically moves a centre by 0.1 eV, or by 0.3 for an early metal's d and 0.7 for a metal's p."}, "notes": ["Our DFT code projects the states on free atoms' orbitals, made orthogonal by Löwdin's method, and our own script averages over energy, so counts and shares are approximate.", "A shell's centre is the mean energy of the middle 80% of its filled states, over all its element's atoms, and its marks are the means around their 10% and 90% points. Its count includes its share of the bonds, so a formally empty shell has one too.", "Energies are from the Fermi level, and states are counted down to −17 eV. A shell may have gaps between its marks, so its centre is a mean and needn't be a level. Weight in a distant band can pull a mark far out, and the centre too.", "Densities of states are of both spins, and are converged to about 5%, except beside narrow peaks and in dips. Those at the Fermi level are averaged over about 0.1 eV, so beside a steep edge they take in its tail.", "The rest of the states lies in shells that aren't named, such as most elements' outer s, or in no orbital, as between the atoms. Most metals' empty p shells aren't projected on, so their neighbours' counts and shares take in part of that weight.", "These states are calculated without spin–orbit coupling, which would split Se 4p.", "The remaining notes are on the crystal's structure and ground state.", "r²SCAN can give a metal moments that are too large, or that the real one lacks, and can choose the wrong order."], "values": {"filled_shells": {"Nb 4d": {"electrons_per_atom": 4.2, "centre_eV": -2.7, "lower_mark_eV": null, "upper_mark_eV": -0.5}, "Se 4p": {"electrons_per_atom": 4.4, "centre_eV": -4.1, "lower_mark_eV": -5.9, "upper_mark_eV": -2.2}}, "states_at_the_fermi_level_per_eV_per_atom": 0.24, "mean_states_per_eV_per_atom_in_ranges_from_the_fermi_level": {"−1.5 to 0 eV": 0.61, "−0.3 to 0 eV": 0.4, "0 to 0.3 eV": 0.28, "0 to 1.5 eV": 0.46}, "shares_at_the_fermi_level_percent": {"Nb 4d": 79, "Se 4p": 17, "the rest": 4}, "states_at_the_fermi_level_per_eV_per_atom_of_its_element": {"Nb 4d": 0.44, "Se 4p": 0.069}}, "structure": {"cell": {"a": 14.166, "b": 3.495, "c": 6.372, "beta": 114.68}, "sites": [["Nb", "2a", 0, 0, 0], ["Nb", "4i", 0.2562, 0, 0.3245], ["Se", "4i", 0.105, 0, 0.4509], ["Se", "4i", 0.36, 0, 0.0213]], "relaxed_in": "r²SCAN", "starting_structure": "a guess, made by putting other elements into another crystal's structure, and relaxing or resizing it with learned potentials"}, "ground_state": {"method": "r²SCAN", "program": "our DFT code", "energy_above_hull_meV_per_atom": 56, "magnetic_order": "antiferromagnetic"}, "notes_on_the_results": {"notes": ["Part of Nb 4d lies far down, among the s bands, which pull its lower mark down to −7.7 eV, so that isn't given as a value.", "Within 1.5 eV of the Fermi level the density of states, per eV and atom and averaged over about 0.1 eV, is highest (0.86) at +1.10 eV. Within 1.5 eV of the Fermi level it is lowest (0.24) at the Fermi level.", "The remaining notes are on the crystal's structure and ground state.", "The crystal lies 56 meV per atom above another structure of this formula, a measured one (COD 1528080) in space group P6_3/m."]}, "run_times": {"this_property": ["Our DFT code, r²SCAN single point with density of states (14 atoms, 6×6×6 k-mesh, 1,320-point k-mesh for the density of states, spin-polarised): 3.8 min on 16 vCPUs (AMD EPYC)."]}}